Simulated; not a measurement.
{"formula": "IrZn", "space_group": "P-6m2", "property": "Bader charges", "method": {"name": "r²SCAN, with Bader's analysis of the density", "program": "our DFT code", "known_error": "In our tests on over 100 crystals, our DFT code's and VASP's mean charges of an element differed by 0.01 e in the median, and by about 0.3 e at most, in perchlorates, where our DFT code's match a calculation with all the electrons."}, "notes": ["A Bader charge is not an oxidation state: in a salt it's usually smaller, and in an alloy it also counts how the atoms share the space.", "Our own script averages the atoms' charges, and gives any maximum of the density on a bond between two like atoms of a non-metal or metalloid to those atoms.", "Electrons between the atoms, as in an electride, count as an atom's unless the density has a maximum there.", "The values leave out spin–orbit coupling."], "caution": "The crystal's structure or ground state is in some doubt; see the notes after the results.", "structure": {"cell": {"a": 2.776, "c": 4.146}, "sites": [["Ir", "1a", 0, 0, 0], ["Zn", "1d", "1/3", "2/3", 0.5]], "relaxed_in": "r²SCAN", "starting_structure": "a calculated one from the Materials Project"}, "values": {"mean_charges_e": {"Ir": -0.53, "Zn": 0.53}, "mean_basin_volumes_Å3": {"Ir": 17.0, "Zn": 10.6}}, "ground_state": {"method": "r²SCAN", "program": "our DFT code", "energy_above_hull_meV_per_atom": 20, "magnetic_order": "none"}, "notes_on_the_results": {"notes": ["The remaining notes are on the crystal's structure and ground state.", "The crystal lies 20 meV per atom above another structure of this formula, one from OQMD in space group C2/m.", "Spin–orbit coupling takes the ground state's density of states at the Fermi level from 0.37 to 0.46 per eV per atom."]}, "run_times": {"this_property": ["Our DFT code, r²SCAN single point with Bader charges (2 atoms, 9,216 k-points): 15 s on 4 vCPUs (AMD EPYC)."]}}